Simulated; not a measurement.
{"formula": "LaMgCu2", "space_group": "P6_3/mmc", "property": "pair of antisites", "of": {"defect": "Cu and Mg on each other's sites", "charge": 0}, "method": {"name": "r²SCAN supercell, relaxed in a fixed cell", "program": "dft", "known_error": "It wasn't checked against measurement; in our tests larger cells changed it by up to 0.52 eV, and may change it by more where the two atoms aren't neighbours or leave their sites."}, "notes": ["Two nearby atoms of unlike elements, from among Cu, La and Mg, were exchanged in a supercell of 56 atoms that repeats every 10.3 Å, and all atoms were relaxed in the fixed cell."], "caution": "The crystal's structure or ground state is in some doubt; see the notes after the results.", "values": {"energy_to_exchange_two_nearby_atoms_eV": 0.57}, "structure": {"cell": {"a": 4.555, "c": 9.288}, "sites": [["La", "2c", "1/3", "2/3", 0.25], ["Mg", "2a", 0, 0, 0], ["Cu", "4f", "1/3", "2/3", 0.5601]], "relaxed_in": "r²SCAN", "starting_structure": "a calculated one from the Materials Project"}, "ground_state": {"method": "r²SCAN", "program": "dft", "energy_above_hull_meV_per_atom": 29, "magnetic_order": "none"}, "notes_on_the_results": {"notes": ["The cheapest pair that stays exchanged is Cu–Mg (2.69 Å), whose exchange takes 0.57 eV.", "The mean distance to the atoms that were nearest to each site goes from 2.79 to 2.93 Å with Mg on Cu's site (1 La, 4 Cu and 2 Mg, which end at 2.67 to 3.20 Å) and from 2.69 to 2.57 Å with Cu on Mg's site (1 Mg and 5 Cu, which end at 2.52 to 2.67 Å). Those atoms are each site's nearest before the swap, and needn't be so afterwards. The only distance that shortens by 0.4 Å or more, to under 3.6 Å, is Cu–Mg, from 3.53 to 2.97 Å.", "It has a moment of 1.44 μB.", "A learned potential (PET-OMat) gave DFT its first guesses, and found no other low minimum by pushing the atoms around this pair, leaving aside any in which it goes back. Also relaxed: La–Mg (3.51 Å), 0.93 eV higher; Cu–La (5.55 Å), 2.98 eV higher. Part of that comparison is only on the relaxation's coarser k-points. Cu–La (3.17 Å) and Cu–La (2.88 Å) don't count, since on relaxing one of the two atoms goes back to its own site. A further pair was relaxed only with that potential, which can't rule out Cu–La (5.39 Å).", "The remaining notes are on the crystal's structure and ground state.", "Learned potentials relaxed some other structures of this formula and put them higher, and DFT didn't calculate them, so one may still be lower.", "No moments are counted, by the atomic spheres and the net moment, but the run that gives the ground state's energy is spin-polarised, which the real crystal may not be. Its spin density's absolute value adds up to 0.09 μB per atom. Other results here may be for a state without spin."]}, "run_times": {"this_property": ["The learned potential PET-OMat, relaxations of a supercell with an antisite pair, 2 runs (56 atoms): 53 s (4 defect positions) and 59 s (2 defect positions) on 16 vCPUs (AMD EPYC).", "r²SCAN relaxation in a fixed cell, 12 runs (56 atoms, 18 k-points): from 73 s (4 steps) to 11 min (spin-polarised, 5 steps) on 16 vCPUs (AMD EPYC), summing to 54 min.", "r²SCAN single point, 18 runs (56 atoms, 18 k-points, spin-polarised): 3.9 to 7.2 min each on 16 vCPUs (AMD EPYC), summing to 92 min.", "r²SCAN single point, 2 runs (56 atoms, 150 k-points, spin-polarised): 18 to 22 min each on 32 vCPUs (AMD EPYC).", "r²SCAN single point (8 atoms, 126 k-points): 21 s on 4 vCPUs (Intel Xeon 6975P-C).", "r²SCAN single point (8 atoms, 1,050 k-points): 4 s on one H100 GPU.", "Together these used 61 vCPU-hours and 4 s of an H100.", "Its runs, timed or not, include those on the perfect crystal."]}}